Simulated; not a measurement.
{"formula": "Rh2FeSi", "space_group": "Cmcm", "property": "band gap", "method": {"name": "HSE06, without phonons or spin–orbit coupling", "program": "dft", "known_error": "In our tests HSE06 closed several narrow gaps, of up to 0.3 eV, and an optical one of 0.75 eV. A zero can also be false where the real crystal has a lower symmetry."}, "notes": ["The remaining notes are on the crystal's structure and ground state.", "r²SCAN puts the magnetic metals Cr, Fe and Co too low in energy beside many of their compounds, so one that has been made can seem unstable, most of all where that element is among its competing phases.", "r²SCAN can give a metal moments that are too large, or that the real one lacks, and can choose the wrong order."], "caution": "The crystal's structure or ground state is in some doubt; see the notes after the results.", "values": {"band_gap_eV": 0.0}, "structure": {"cell": {"a": 2.852, "b": 10.611, "c": 6.994}, "sites": [["Rh", "8f", 0, 0.13, 0.0372], ["Fe", "4c", 0, 0.474, 0.25], ["Si", "4c", 0, 0.7494, 0.25]], "relaxed_in": "r²SCAN", "starting_structure": "a calculated one from the Alexandria database"}, "ground_state": {"method": "r²SCAN", "program": "dft", "energy_above_hull_meV_per_atom": 76, "band_gap_eV": 0.0, "magnetic_order": "ferromagnetic", "kind_of_order_is_decided_in_this_method": false}, "notes_on_the_results": {"notes": ["Neither spin has a gap at the Fermi level in HSE06.", "The remaining notes are on the crystal's structure and ground state.", "Another structure of this formula, one built by analogy with a form of Rh₂FeSn, in space group I4/mmm, lies 26 meV per atom below the crystal.", "The magnetic order is undecided, since the lowest states are too close to rank with confidence."]}, "run_times": {"this_property": ["HSE06 single point with band energies (8 atoms, 144 k-points, bands at 11 k-points, spin-polarised): 31 s on 16 vCPUs (Intel Xeon).", "HSE06 single point (8 atoms, 144 k-points, spin-polarised): 67 s on 16 vCPUs (Intel Xeon).", "Together these used 26 vCPU-minutes."]}}